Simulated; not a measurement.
{"formula": "TaFe4", "space_group": "I4/m", "property": "plasma frequency and Fermi velocity", "method": {"name": "r²SCAN", "program": "The DFT code and BoltzTraP2 26.3.1", "known_error": "In our tests on 28 metals, its plasma frequencies missed the measured ones by 13% in the median and were mostly too high, most of all in the magnets Fe and FeSn, at 1.7 and 2.6 times the measured."}, "notes": ["BoltzTraP2 interpolated the bands from 3082 irreducible k-points. The sums over the Fermi surface are at 300 K, without spin–orbit coupling. The plasma frequency is Drude's, unscreened. All electrons are taken to have one mean free path λ, which isn't calculated. Correlations that make electrons heavier are left out.", "These are the figures of the magnetic order that is given, and can change much with that order.", "The remaining notes are on the crystal's structure and ground state.", "r²SCAN puts the magnetic metals Cr, Fe and Co too low in energy beside many of their compounds, so one that has been made can seem unstable, most of all where that element is among its competing phases.", "r²SCAN can give a metal moments that are too large, or that the real one lacks, and can choose the wrong order."], "structure": {"cell": {"a": 6.508, "c": 3.013}, "sites": [["Ta", "2a", 0, 0, 0], ["Fe", "8h", 0.1892, 0.3963, 0]], "relaxed_in": "r²SCAN", "starting_structure": "a calculated one from the Alexandria database"}, "values": {"plasma_frequency_eV": 4.73, "rms_fermi_velocity_1e5_m_per_s": 4.38, "resistivity_times_mean_free_path_1e-16_ohm_m2": 10.4, "lowest_plasma_frequency_eV": 4.73, "highest_plasma_frequency_eV": 4.74, "resistivity_times_mean_free_path_along_best_axis_1e-16_ohm_m2": 9.82, "resistivity_times_mean_free_path_along_worst_axis_1e-16_ohm_m2": 10.7, "spin_polarisation_of_current_percent": 0}, "ground_state": {"method": "r²SCAN", "program": "dft", "energy_above_hull_meV_per_atom": 43, "magnetic_order": "ferrimagnetic"}, "notes_on_the_results": {"notes": ["The plasma frequency is 4.73 eV in the ab plane and 4.74 along c, with a root mean square of 4.73.", "The resistivity times λ is 10.7 × 10⁻¹⁶ Ω m² in the ab plane and 9.82 along c, with a harmonic mean of 10.4.", "The mean plasma frequency is 3.35 eV for the majority spin and 3.34 eV for the minority spin, which add in squares. In these sums the two spins have 0.23 and 0.34 states per eV and atom, with root-mean-square velocities of 4.83 and 4.03 × 10⁵ m/s. With one relaxation time, the current's spin polarisation is 0%."]}, "run_times": {"this_property": ["r²SCAN single point with band energies, 11 runs (5 atoms, 1,536 k-points, spin-polarised): from 8 s (bands at 320 k-points) to 26 s (bands at 771 k-points) on 16 vCPUs, summing to 2.7 min.", "BoltzTraP2, band interpolation and Boltzmann transport, 4 runs (5 atoms, 10 bands): from 9 s (404 irreducible k-points) to 91 s (3,082 irreducible k-points) on 4 vCPUs (AMD EPYC), summing to 2.0 min.", "Together these used 51 vCPU-minutes."]}}